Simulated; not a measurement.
{"formula": "MgGaAlSe4", "space_group": "I-4", "property": "piezoelectric response", "method": {"name": "r²SCAN+rVV10, from the Berry phases and stresses of strained cells, the Born charges and the vibrations at Γ, at 0 K, with the response to a field in r²SCAN", "program": "dft", "known_error": "In our tests of r²SCAN on three crystals like wurtzite, d₃₃ was 2 to 20% from the measured one, and a soft crystal's coefficients, or those whose electrons' and atoms' parts largely cancel, can be much further off."}, "notes": ["The coefficients are the independent ones of one domain, in Voigt's notation, with x along a and y in the plane of a and b. e is for a held strain, and d for a free crystal. Both change sign in the inverted crystal.", "The remaining notes are on the crystal's structure and ground state.", "The gap in r²SCAN+rVV10 is typically 20 to 30% too narrow, by our tests."], "caution": "Some of these results are doubtful; see the notes after them.", "values": {"largest_longitudinal_e_C_per_m2": 0.2, "largest_longitudinal_d_pC_per_N": 3.3, "largest_shear_d_pC_per_N": 8.8, "size_of_hydrostatic_d_pC_per_N": 0.0, "largest_longitudinal_g_mV_m_per_N": 46.5, "largest_thickness_coupling_k2_percent": 0.6, "largest_shear_thickness_coupling_k2_percent": 1.5, "largest_clamped_film_e31f_C_per_m2": 0.22, "largest_harvesting_figure_GPa": 0.62, "e_C_per_m2": {"e14": 0.14, "e15": -0.01, "e31": -0.03, "e36": 0.22}, "d_pC_per_N": {"d14": 4.3, "d15": -0.3, "d31": -1.3, "d36": 8.4}, "elastic_constants_GPa": {"C11": 57.1, "C12": 25.4, "C13": 35.1, "C33": 57.6, "C44": 33.1, "C66": 26.5, "C16": 2.1}}, "structure": {"cell": {"a": 5.734, "c": 10.713}, "sites": [["Mg", "2a", 0, 0, 0], ["Ga", "2c", 0, 0.5, 0.25], ["Al", "2b", 0, 0, 0.5], ["Se", "8g", 0.2318, 0.2414, 0.6338]], "relaxed_in": "r²SCAN+rVV10", "starting_structure": "a calculated one from the Open Quantum Materials Database"}, "ground_state": {"method": "r²SCAN+rVV10", "program": "dft", "energy_above_hull_meV_per_atom": 1, "magnetic_order": "none"}, "notes_on_the_results": {"notes": ["The longitudinal e is largest in size along (x, y, z) = (0.55, 0.60, 0.58), at +0.20 C/m². Of that, −0.53 comes from the electrons with the atoms held, and +0.73 from the atoms' shifts.", "A plate's most nearly longitudinal thickness vibration has a coupling k² of up to 0.6%, with the plate's normal along (x, y, z) = (0.55, 0.63, 0.54). Along it, the static permittivity with the cell held is 8.0, and the stiffness against stretching is 80 GPa. A shear thickness vibration's k² is up to 1.5%, with the normal along (x, y, z) = (−0.05, 0.73, 0.68). Its motion is along (x, y, z) = (1.00, 0.04, 0.07), with an e of 0.18 C/m² in size and a stiffness at zero field of 29.2 GPa. The static permittivity along that normal is 8.1.", "In a film that its substrate holds in the plane, the transverse coefficient e₃₁,f, which is the charge on its faces for a stretch in the plane, is up to 0.22 C/m² in size, with the film's normal along c. With that normal, e₃₁,f is −0.22 C/m² for a stretch along (x, y, z) = (0.75, −0.66, 0.00), against +0.22 for one across that. Of the −0.22, +0.50 comes from the electrons with the atoms held, and −0.72 from the atoms' shifts, to which the vibration at 225 cm⁻¹ (52% Se and 48% Ga, by kinetic energy) gives −0.42. The harvesting figure e₃₁,f²/ε is up to 0.62 GPa, with the normal along c, where the film's relative permittivity is 8.6.", "In size, the largest longitudinal d is 3.3 pC/N, along (x, y, z) = (0.52, 0.63, 0.58). The largest voltage coefficient g of a plate with electrodes on its faces, which is d over the free crystal's permittivity, both along its normal, is 46.5 mV m/N, along (x, y, z) = (0.53, 0.64, 0.56). The largest shear coefficient of any cut is 8.8 pC/N in size, with the field along c, and the shear in the plane normal to the field. The crystal isn't polar, so an equal pressure on all sides gives no polarisation.", "The electrons' and the atoms' parts largely cancel, so e and the figures that follow from it are rough."]}, "run_times": {"this_property": ["r²SCAN+rVV10 finite-difference Γ-point phonons with their ground state (7 atoms, 5×5×5 k-mesh): 96 s on 16 vCPUs (Intel Xeon).", "r²SCAN DFPT permittivity and Born charges with their ground state (7 atoms, 5×5×5 k-mesh, further k-points of its own for the field's response): 21 s on 16 vCPUs (Intel Xeon).", "r²SCAN+rVV10 single point with Berry-phase polarisation, 5 runs (7 atoms, 5×5×5 k-mesh): 16 to 37 s each on 4 vCPUs (Intel Xeon), summing to 2.4 min.", "Together these used 41 vCPU-minutes."]}}